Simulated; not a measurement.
{"formula": "K", "space_group": "Im-3m", "property": "relaxed structure and ground state", "method": {"name": "r²SCAN", "program": "VASP 6.6.1", "in_general": "The crystal is relaxed with density functional theory in VASP, a plane-wave PAW code, using r²SCAN, a meta-GGA functional, with spin. DFT starts from a learned potential's guess (PET-MAD or PET-OMat) where that lies near the starting structure, and from the starting structure too where the guess goes far. A few collinear magnetic orders are tried wherever a moment survives, and the relaxation keeps the starting symmetry unless such an order lowers it. All this is at 0 K, for perfectly ordered crystals, without zero-point energy, spin–orbit coupling, a Hubbard U or long-range dispersion forces. VASP gives the energies, forces and stresses, and our own optimiser moves the atoms and the cell, with the stress corrected for the finite cutoff."}, "values": {"volume_Å3_per_atom": 76.4, "density_g_per_cm3": 0.85, "formation_energy_eV_per_atom": 0.001, "cohesive_energy_eV_per_atom": 0.85, "band_gap_eV": 0.0, "magnetic_order": "none"}, "structure": {"cell": {"a": 5.346}, "sites": [["K", "2a", 0, 0, 0]], "relaxed_in": "r²SCAN", "starting_structure": "a measured one from the Crystallography Open Database", "before_relaxation": {"space_group": "Im-3m", "cell": {"a": 5.247}, "sites": [["K", "2a", 0, 0, 0]]}}, "measured": ["Measured at 78 K: a = 5.247 Å (Barrett, Acta Crystallographica, 1956; COD 9011007). The relaxed volume is 5.8% larger."], "notes_on_the_results": {"notes": ["Relaxed K: space group Im-3m, 1 atom in the primitive cell, 76.40 Å³ per atom, 0.85 g/cm³", "Neighbours: K has 8 K at 4.63 Å [cube].", "Formation energy: 0.001 eV per atom, from bcc K (space group Im-3m).", "Magnetism: no moments survive from a start with parallel spins. The first, coarse run had moments, which died in the relaxation.", "Band gap (r²SCAN): none, so it is a metal. The density of states at the Fermi level, averaged over about 0.1 eV, is 0.72 per eV per atom."]}, "run_times": {"this_calculation": ["VASP, r²SCAN single point (1 atom, 4×4×4 k-mesh, spin-polarised, light settings): 18 s on 4 vCPUs (AMD EPYC).", "The learned potential PET-OMat, finite-difference Hessian to precondition DFT's relaxation, 3 runs (1 atom): 7 to 8 s each on 4 vCPUs, summing to 23 s.", "VASP, r²SCAN relaxation, 3 runs (1 atom): from 59 s to 81 s (both of those: 9×9×9 k-mesh, spin-polarised, 2 steps) on 4 vCPUs, summing to 3.4 min.", "VASP, r²SCAN single point with band energies (1 atom, 9×9×9 k-mesh, bands at 72 k-points): 24 s on 4 vCPUs (Intel Xeon).", "Together these used 18 vCPU-minutes."]}}